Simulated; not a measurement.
{"formula": "Y6CuSe3S2", "space_group": "C2/m", "property": "optical response and colour of a metal", "method": {"name": "r²SCAN", "program": "dft", "known_error": "In our tests on 21 metals, its reflectance near 633 nm missed the measured one by 4 percentage points in the median, but by 19 to 28 in copper, TiN and AuAl₂, and in an earlier test by 38 in VN."}, "notes": ["The spectrum is that of independent particles, without local fields or spin–orbit coupling. The free electrons' damping isn't calculated, but taken as 0.1 eV. The transitions between bands are smeared by 0.1 eV, and their lifetimes, which would smooth peaks and dips, are left out.", "A reflectance is a flat surface's at normal incidence, and the colour is that of its mirror reflection in daylight. They and ε are means over polarisations. The film is free-standing and has that mean ε, and the sunlight is AM1.5G. The sphere is far smaller than the wavelength, and a value for a range is a mean over photon energy.", "The lowest plasmon is taken as the first energy at which ε₁ rises through zero with an ε₂ under 2, or under 5 if that zero is sharp. The strongest peak of energy loss can lie far higher. Over 8 eV ε₁ often grazes zero, so the plasmon can be many eV wide, and another zero could have counted. Its energy hasn't been tested against measurement."], "values": {"unscreened_plasma_energy_of_free_electrons_eV": 2.46, "least_unscreened_plasma_energy_over_polarisations_eV": 2.36, "polarisation_of_plasmon_and_onset": "none, as they are those of the mean ε", "lowest_plasmon_eV": 16.78, "interband_onset_eV": null, "reflectance_percent": {"450 nm": 22, "550 nm": 36, "633 nm": 45, "650 nm": 46}, "permittivity_at_633_nm": {"ε1": -2.3, "ε2": 7.4}, "interband_ε2": {"0.5 eV": 34, "0.75 eV": 34, "1 eV": 29, "1.25 eV": 21, "1.5 eV": 13, "2 eV": 7.0, "3 eV": 3.8, "5 eV": 5.5}, "plasmonic_quality_−ε1/ε2_at_633_nm": 0.31, "colour_CIELAB": {"L*": 67, "a*": 4, "b*": 21, "C*": 21}, "sunlight_absorbed_by_an_opaque_piece_percent": 53, "daylight_through_a_10_nm_film_percent": 57, "width_of_hyperbolic_range_eV": 0.0, "absorption_of_a_small_sphere_in_water_um2_per_um3": {"400 to 700 nm": 29, "700 to 1350 nm": 9.5}, "mean_interband_ε2_from_800_to_2500_nm": 27}, "structure": {"cell": {"a": 6.949, "b": 12.019, "c": 7.014, "beta": 109.26}, "sites": [["Y", "4i", 0.2485, 0, 0.7663], ["Y", "8j", 0.24, 0.1632, 0.2321], ["Cu", "2a", 0, 0, 0], ["Se", "2d", 0, 0.5, 0.5], ["Se", "4h", 0, 0.1712, 0.5], ["S", "4g", 0, 0.3343, 0]], "relaxed_in": "r²SCAN", "starting_structure": "a calculated one from the Alexandria database"}, "ground_state": {"method": "r²SCAN", "program": "dft", "energy_above_hull_meV_per_atom": 0, "magnetic_order": "none"}, "notes_on_the_results": {"notes": ["The free electrons' plasma energy is 2.46 eV (2.6 at 41° from a, 2.5 at 22° from c and 2.4 along b). The mean ε₁ first rises through zero at 0.44 eV, but with an ε₂ of 39 that is too damped to count as a plasmon. The lowest zero that is sharp, or has little loss, is the plasmon at 16.78 eV.", "Up to 8 eV, the mean ε₂ of the transitions between bands has a local peak of 7.6 at 6.4 eV. It is already over 1 at 0.3 eV, the lowest energy that is looked at, so no onset is given. A clear window, in which it stays under 1 just above the plasmon, is looked for only where the plasmon lies under 5 eV.", "At 633 nm, depending on the polarisation, the reflectance runs from 43 to 47%, a contrast of 4 points.", "Between 0.5 and 5 eV, a small sphere of it in water absorbs with its most prominent peak at 2.24 eV, where its cross-section for each volume is 35 μm² per μm³ and ε is −0.78 + 4.8i for the polarisation that absorbs most. The sphere's plasmon needs ε₁ near −3.5 and a small ε₂.", "From 7.29 eV to 7.66 eV, ε₁ is negative for one polarisation and positive for another, and that is the widest of several such stretches. But to count as hyperbolic it has to be larger in size than ε₂ in both, and no such range is 0.05 eV wide. Within that stretch it comes nearest at 7.40 eV, where ε is −0.27 + 6.4i along a and 0.26 + 6.1i along b."]}, "run_times": {"this_property": ["r²SCAN single point with independent-particle optics (12 atoms, 240 k-points, 182 bands, k·p interpolation between the k-points): 44 s on 16 vCPUs (AMD EPYC)."]}}